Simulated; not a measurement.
{"property": "core-level binding energies and their shifts (XPS)", "surface": "hydroxylated monoclinic HfO₂(-111), with 2.3 terminal OH and 2.3 bridging OH per nm²", "species": "CH2 (methylene), after a reaction on the surface. It has become CH3 (with H from the slab, bonded to the surface's O). Within the slab 1 O–H bond opened.", "structure_from": "r²SCAN+rVV10 in our DFT code relaxed it, after a search with a learned potential. That search was for the whole adsorbate and met this product on the way, so other products may lie lower, and the barrier to it wasn't calculated. In that functional it lies at -3.78 eV from the clean slab and the free adsorbate.", "series": ["Core levels of the products of the adsorption of CHx on hydroxylated monoclinic HfO₂(-111), with 2.3 terminal OH and 2.3 bridging OH per nm², changing the number of H", "Core levels of the products of the adsorption of CH2 on hydroxylated crystalline oxides, changing the oxide", "Core levels of the products of the adsorption of CH2 on the metals, nitrides and oxides that meet in selective deposition, changing the surface", "Core levels of the products of the adsorption of CH2 on monoclinic HfO₂(-111), changing how the surface is ended"], "slab": "The slab was cut from the bulk crystal, with 3 trilayers, of which the lowest is held. Water was split on it, at places that were sought with the learned potential PET-MAD and ranked in r²SCAN+rVV10. Its back has the same ending, which is held too. Here its cell has 14 H, 78 O, 36 Hf and C in all, on 1.31 nm², which makes 0.76 of the added species per nm². A terminal OH can lean over to bridge two Hf at almost no change of energy, so an adsorbate can move it. On the like face of ZrO₂ every OH is bridging.", "definition": "A binding energy is the energy that takes one electron out of that atom's core shell, with the other electrons relaxed and the nuclei held, as in the main line of an X-ray photoelectron spectrum (XPS). It counts from the clean face's vacuum level, with the substrate's own lines held where they are on the clean face, as spectra are aligned in practice. A measured spectrum counts from the sample's Fermi level, and so lies several eV lower, so it's the distances between the lines here, the substrate's included, that compare with one. A shift is this line less the other, so that a positive one is a higher binding energy. Its initial-state part is the change in the depth of the shell's Kohn–Sham level without a hole, and its final-state part is the rest, which is negative where the hole is better screened. Satellites, multiplets and vibrations are left out.", "method": "Plane-wave PAW DFT in VASP 6.6.1, in r²SCAN, HSE06 and PBEsol, all on that one structure, with a cutoff of 450 eV, real-space projectors, Gaussian smearing of 0.05 eV, the Γ point, and the Coulomb kernel cut off across the vacuum. The PAW files are H, O, Hf_sv_GW and C. Each energy is the difference of two self-consistent total energies, with and without the hole (ΔSCF). The hole is spherical and has no spin, and the rest of the core is frozen. The runs have no spin. The electron leaves the slab. Our own classical correction turns the thin slab, with a hole in every cell, into a thick solid with one hole. It treats the hole as a charge in a layered dielectric (after Komsa and Pasquarello, Phys. Rev. Lett. 110, 095505, 2013), whose permittivity is the slab's own answer to a field in r²SCAN. With a hole the bands' fillings are held, with few or no empty bands, so VASP's warnings of too few bands and of their order are expected. The energy is minimised until a step gains under 3 meV, or for at most 16 steps (twice, if those still gain over 30), in PBEsol from the ground state's orbitals, and then in each other functional from the last one's. That aims at the state which grows out of the ground state, though where the hole pulls an empty level down, electrons can drift into it. Charges are Bader's, from critic2, and count the hole's own. They're only a rough guide to a shift, since a hole makes its atom's basin swell, and the border between two atoms of one element moves easily. So a species' gain of Bader electrons overstates what the hole draws from the slab, most of all where its atom is bonded to the surface. A bond here is a distance within about 0.4 Å of the sum of two covalent radii.", "scale": "The calculation gives only differences, so each functional is made to match one measured line of each element, which no shift depends on: C 1s at 290.84 eV in CH4 gas (as given by Wang and Chong, 2025); O 1s at 539.9 eV in H2O gas (as given by Ozaki et al., 2016); Hf 4f7/2 at 14.2 eV from the Fermi level in hafnium (as given by the X-Ray Data Booklet), with HSE06 made to match r²SCAN on HfCl4 gas instead. ", "known_errors": "Our lab check was on OH, water and small molecules on oxides, half of them on TiO₂. r²SCAN missed 14 measured shifts between two lines of one element in one sample by 0.30 eV on average, or 11% of their mean size (HSE06 by 0.31 eV and PBEsol by 0.29 eV), and by 1.1 at most, and had the right sign in 14 of the 14 of 0.2 eV or more. It missed 4 distances between lines of unlike elements by 0.34 eV on average, or 0.16% (HSE06 by 0.26 eV and PBEsol by 0.53 eV), and by 0.5 at most. That met our own marks. It had no case like this one, with such a species on this sort of substrate, so these values' errors may be larger. The scale of Hf is set in a metallic crystal, and carries over to other materials less well. On such scales r²SCAN's binding energies of gases were off from measurements by -0.1 to +0.1 eV for Sn, -1.2 to -0.3 eV for Ti, -1.1 to -0.3 eV for Cr, +0.3 to +0.4 eV for Fe and +0.2 to +0.9 eV for Co (at most 0.3%), and no other element was tested. A distance between such a line and another element's has that error too, and shifts between like compounds should be surer. On the molecules by which we chose the PAW files, r²SCAN's shifts differed on average from those of all-electron PySCF, whose whole core relaxes, by 0.05 eV for C (1%; 10 molecules; 0.03 eV in the final-state part alone), 0.03 eV for O (2%; 8 molecules; 0.05 eV in the final-state part alone) and 0.04 eV for Hf (2%; 3 molecules; 0.25 eV in the final-state part alone). In tests on a few insulators and semiconductors, a line moved by 0.03 eV on average and 0.16 at most with the holes twice as far apart, at the same coverage (21 holes, in PBEsol); by 0.03 eV on average and 0.10 at most with a thicker slab (9 holes, in PBEsol); by 0.01 eV on average and 0.08 at most with a finer k-mesh (15 holes, in PBEsol); by 0.03 eV on average and 0.13 at most with a cutoff of 600 eV and exact projectors (9 holes, in r²SCAN). Between our thin slabs of one compound, the distance of the substrate's own lines from each other varies by up to about 0.4 eV (0.7 in SrTiO₃). No shift of a surface species from a free molecule was checked against measurements, and such a one also has the error of the face's vacuum level. The lines are for this coverage, and include the field of the species in the other cells. In three PBEsol tests outside metals, a quarter of the coverage moved a line by 0.14 to 0.37 eV, or 14 to 27% of the species' change to the vacuum level. A line also depends on its structure: bonds 0.02 Å shorter moved one molecule's Hf 4f by 0.22 eV.", "substrate": {"about": "Its own lines are of a hole on one atom near the clean slab's middle, which is only 5 Å under its outermost atoms, moved by their initial-state shifts to the mean of that element's atoms there.", "binding_energy_eV": {"Hf 4f7/2": {"r²SCAN": 21.33, "HSE06": 21.31, "PBEsol": 20.97}, "O 1s": {"r²SCAN": 535.2, "HSE06": 535.2, "PBEsol": 535.35}}, "standard_deviation_of_those_atoms'_levels_in_r²SCAN_eV": {"Hf": 0.05, "O": 0.21}, "electronic_permittivity_in_the_slab's_middle_in_r²SCAN": 4.5, "change_of_the_vacuum_level_from_the_clean_face's_in_r²SCAN_eV": -0.1}, "lines": [{"line": "C 1s", "atom": "C1", "which_is": "C in CH3, bonded to 3 H, and to O of the surface", "atoms_like_it_with_itself": 1, "bond_lengths_ang": {"H": [1.1, 1.1, 1.1], "surface O": [1.41]}, "height_over_the_clean_face's_outermost_heavy_atom_ang": 1.2, "binding_energy_eV": {"r²SCAN": 290.96, "HSE06": 290.99, "PBEsol": 290.9}, "shifts": [{"from": "free CH4's C bonded to 4 H", "eV": {"r²SCAN": 0.12, "HSE06": 0.15, "PBEsol": 0.06}, "initial-state_part_in_r²SCAN_eV": 1.72, "final-state_part_in_r²SCAN_eV": -1.6}], "in_r²SCAN": {"bader_charge_without_and_with_the_hole_e": [0.55, -0.56], "species'_gain_of_bader_electrons_with_the_hole": 0.63, "correction_for_the_hole's_images_already_included_eV": 2.71}}, {"line": "O 1s", "atom": "O2", "which_is": "surface O bonded to Hf, and to C of the species", "atoms_like_it_with_itself": 1, "bond_lengths_ang": {"Hf": [2.01], "species C": [1.41]}, "hydrogen_bonds": ["accepted from O, 1.78 Å from the H"], "height_over_the_clean_face's_outermost_heavy_atom_ang": 0.0, "binding_energy_eV": {"r²SCAN": 535.84, "HSE06": 535.81, "PBEsol": 535.98}, "shifts": [{"from": "the substrate's own line", "eV": {"r²SCAN": 0.63, "HSE06": 0.61, "PBEsol": 0.64}, "initial-state_part_in_r²SCAN_eV": -0.18, "final-state_part_in_r²SCAN_eV": 0.81}], "in_r²SCAN": {"bader_charge_without_and_with_the_hole_e": [-1.23, -0.72], "correction_for_the_hole's_images_already_included_eV": 2.51}}], "agreement_of_the_functionals": {"shifts_whose_sign_they_agree_on": 1, "shifts_whose_sign_they_disagree_on": 0, "other_shifts_within_0.1_eV_of_zero_in_one_or_more": 1, "their_mean_span": "0.06 eV, or 15% of the shifts' mean size"}, "clean_face's_top_atoms'_binding_energies_in_r²SCAN_eV": ["O bonded to H and Hf, 0.0 Å deep: 535.96", "O bonded to H and 2 Hf, 0.6 Å deep: 536.22", "O bonded to 3 Hf, 1.3 Å deep: 534.75", "O bonded to 3 Hf, 1.2 Å deep: 535.15", "O bonded to 4 Hf, 2.8 Å deep: 535.51", "O bonded to 3 Hf, 2.0 Å deep: 534.75", "O bonded to 3 Hf, 1.7 Å deep: 535.11", "O bonded to 3 Hf, 3.2 Å deep: 535.19"], "structure": {"about": "In Å, with z along the outward normal. The atoms with lines are numbered, and the rest of the species and the slab's nearest atoms follow.", "cell_ang": [[11.87, 0.0, 0.0], [-4.945, 11.033, 0.0], [0.0, 0.0, 23.0]], "atoms": ["C1 0.00 0.00 0.00", "O2 -0.74 -0.05 -1.20", "H -0.31 -0.81 0.67", "H -0.18 0.95 0.52", "H 1.08 -0.09 -0.18", "H -1.51 -1.63 -1.46", "Hf -0.45 0.50 -3.11", "O 1.62 0.14 -2.56", "O -2.45 -0.04 -3.22", "O -2.02 -2.39 -1.84", "O -1.54 2.34 -2.92", "O -0.02 -1.45 -3.85", "Hf 2.05 -1.90 -3.13"]}, "run_times": ["the ground state of a slab in VASP, in PBEsol and then r²SCAN and then HSE06, with its answer to a field (129 atoms): 2,449 s on 16 vCPUs (AMD EPYC).", "a core hole of a slab in VASP, in PBEsol and then r²SCAN and then HSE06, 2 runs (129 atoms): 1,550 to 2,135 s each on 16 vCPUs (AMD EPYC)."]}